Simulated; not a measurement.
{"material": "YScO₃/K₀.₅Na₀.₅Ta₀.₇₅Sb₀.₂₅O₃ on GdScO₃(001)", "family": "junctions of perovskite oxides", "design": {"substrate": "GdScO3", "face": "001", "first": "YScO3", "second": "K0.5Na0.5Ta0.75Sb0.25O3"}, "junction": "YScO₃/K₀.₅Na₀.₅Ta₀.₇₅Sb₀.₂₅O₃ on GdScO₃(001)", "structure": "perovskite", "substrate": "GdScO₃", "face": "(001)", "method": {"program": "dft", "version": "0.2.0 for most permittivities and relaxations of superlattices", "settings": "PAW at 520 eV. Each layer is relaxed in r²SCAN as a strained bulk crystal. Its band edges are those of a dielectric-dependent hybrid, which is PBE0 with its share of exact exchange set once to the inverse of the layer's electronic permittivity in r²SCAN. r²SCAN adds the shifts from a finer k-mesh and from spin–orbit coupling. The potentials at the atoms of an r²SCAN superlattice line up the two layers, whose middles are held while the interfaces relax, and the barriers are the mean of its two interfaces'."}, "check_against_measurements": {"summary": "The barrier for holes was compared with five measured junctions (Schafranek et al., 2011; Treske et al., 2015; Baniecki et al., 2017; Kim et al., 2019; Hoffmann et al., 2026), which are too few for a verdict. Two of the five are photoemission values that their authors think 0.3 and 0.4 eV too small, and two more junctions were left out since laboratories disagree. Its mean error was 0.58 eV in a value, more than the measured values' mean size of 0.34 eV, and 0.43 eV in a change between two junctions, which beats predicting no change (0.73 eV) only through one of the five. Two barriers calculated as 1.1 eV were measured as 0.16 and 0.30 eV, and one calculated as −0.54 eV as 0.15 eV. HSE06, which hadn't been chosen beforehand, did better on the same five, with 0.37 eV in a value and 0.16 eV in a change. The barrier for electrons did worse than predicting no change, with a mean error of 1.2 eV on six junctions, whose values were derived from valence offsets and gaps, or from tunnelling fits that their authors call underestimates (Kim et al., 2017 and 2019; Cho et al., 2021). Alloys and the gaps are unchecked.", "properties": {"barrier for holes": {"bar": "missed, with too few cases, an error in a change of 0.43 eV, against a bar of 0.35 and 0.73 for predicting no change, and an error in a value of 0.58 eV, against a bar of 0.17", "least_change_taken_as_resolved": "0.75 eV"}}, "failed": {"barrier for electrons": "an error in a change of 0.83 eV, against a bar of 0.13 and 0.27 for predicting no change"}}, "warnings": "An alloy is one small ordered cell, the interfaces are undoped, and the atoms don't vibrate. Whether a layer could be grown, or would relax its strain, separate or take another structure, is untested. Each bulk layer keeps a centre of inversion, so a ferroelectric is calculated unpolarised. The superlattice's free planes can polarise. In five junctions with a titanate, barring their moves in the plane changed the r²SCAN line-up by up to 0.05 eV. Relaxed in the DFT code's r²SCAN, eleven alloys' lattice constants lay from 0.1% below to 0.8% above the interpolated ones, so an alloy's strains can be out by that much. Two B cations in equal amounts are in rock-salt order, whose gap may be far from a random alloy's. The layers share an AO plane at one interface and a BO₂ plane at the other, and the barriers are the mean of the two. Those planes leave no charge even where the cations' valences differ, so any electron gas is left out.", "definitions": "The barrier for electrons is the second layer's conduction edge less the first's, and that for holes is the first's valence edge less the second's. Of the four methods, the last is the result, and the only one that the check against measurements speaks of. The substrate only sets the lattice in the plane. Strain is positive under tension, against a lattice that in an alloy is interpolated linearly between calculated ones.", "barriers_from_the_first_layer_into_the_second_eV": {"r²SCAN": {"electrons": -2.468, "holes": 0.389}, "HSE06": {"electrons": -2.767, "holes": 0.403}, "dielectric-dependent hybrid": {"electrons": -2.757, "holes": 0.388}, "that hybrid with spin–orbit coupling": {"electrons": -2.796, "holes": 0.395}}, "calculated_alignment": "staggered (type II)", "layers": [{"material": "YScO₃", "is_an_ordered_model_of_an_alloy": false, "strains_along_the_cell_vectors_in_the_plane_percent": [0.48, 0.48], "principal_strains_in_the_plane_percent": [0.48, 0.48], "strain_along_the_growth_percent": -0.16, "mean_bonds_A": {"Sc–O": 2.104}, "mean_B_O_B_angles_degrees": {"in the plane": 141.7, "across the plane": 136.4}, "electronic_permittivity_r2scan": 4.35, "share_of_exact_exchange": 0.23, "orbitals_of_the_edges_r2scan": {"valence": {"O 2p": 0.987, "Y 4d": 0.008}, "conduction": {"O 2p": 0.058, "Sc 3d": 0.826, "Y 4d": 0.115}}, "gap_eV": {"r²SCAN": 4.855, "HSE06": 6.103, "dielectric-dependent hybrid": 6.654, "that hybrid with spin–orbit coupling": 6.651}, "structure_before_relaxing_A": {"symbols": ["O", "O", "O", "O", "O", "O", "O", "O", "O", "O", "O", "O", "Sc", "Sc", "Sc", "Sc", "Y", "Y", "Y", "Y"], "cell": [[5.601, 0.0, 0.0], [0.0, 5.601, 0.0], [0.0, 0.0, 7.860178]], "positions": [[1.260225, 1.540275, -0.1965], [4.060725, 1.260225, 0.1965], [1.540275, 4.340775, -0.1965], [4.340775, 4.060725, 0.1965], [0.280056, 0.0, 1.965044], [2.520444, 2.8005, 1.965044], [1.260225, 1.540275, 4.126589], [4.060725, 1.260225, 3.733589], [1.540275, 4.340775, 4.126589], [4.340775, 4.060725, 3.733589], [-0.280056, 0.0, 5.895133], [3.080556, 2.8005, 5.895133], [0.0, 0.0, 0.0], [2.8005, 2.8005, 0.0], [0.0, 0.0, 3.930089], [2.8005, 2.8005, 3.930089], [2.8005, 0.0, 1.965044], [0.0, 2.8005, 1.965044], [2.8005, 0.0, 5.895133], [0.0, 2.8005, 5.895133]]}, "structure_after_relaxing_A": {"symbols": ["O", "O", "O", "O", "O", "O", "O", "O", "O", "O", "O", "O", "Sc", "Sc", "Sc", "Sc", "Y", "Y", "Y", "Y"], "cell": [[5.601, 0.0, 0.0], [0.0, 5.601, 0.0], [0.0, 0.0, 7.870057]], "positions": [[1.087603, 1.717777, 7.345707], [3.888103, 1.082723, 0.52435], [1.712897, 4.518277, 7.345707], [4.513397, 3.883223, 0.52435], [0.721046, 0.316679, 1.967514], [2.079454, 3.117179, 1.967514], [1.087603, 1.717777, 4.459379], [3.888103, 1.082723, 3.410679], [1.712897, 4.518277, 4.459379], [4.513397, 3.883223, 3.410679], [4.879954, -0.316679, 5.902543], [3.521546, 2.483821, 5.902543], [-0.0, -0.0, 0.0], [2.8005, 2.8005, 0.0], [0.0, -0.0, 3.935029], [2.8005, 2.8005, 3.935029], [2.883984, -0.31145, 1.967514], [-0.083484, 2.48905, 1.967514], [2.717016, 0.31145, 5.902543], [0.083484, 3.11195, 5.902543]]}}, {"material": "K₀.₅Na₀.₅Ta₀.₇₅Sb₀.₂₅O₃", "is_an_ordered_model_of_an_alloy": true, "strains_along_the_cell_vectors_in_the_plane_percent": [0.85, 0.85], "principal_strains_in_the_plane_percent": [0.85, 0.85], "strain_along_the_growth_percent": 0.72, "mean_bonds_A": {"Ta–O": 1.98, "Sb–O": 1.978}, "mean_B_O_B_angles_degrees": {"in the plane": 178.9, "across the plane": 179.6}, "electronic_permittivity_r2scan": 4.4, "share_of_exact_exchange": 0.227, "orbitals_of_the_edges_r2scan": {"valence": {"O 2p": 1.0}, "conduction": {"Ta 5d": 0.999}}, "gap_eV": {"r²SCAN": 2.777, "HSE06": 3.739, "dielectric-dependent hybrid": 4.286, "that hybrid with spin–orbit coupling": 4.25}, "structure_before_relaxing_A": {"symbols": ["O", "O", "O", "O", "O", "O", "O", "O", "O", "O", "O", "O", "Ta", "Ta", "Ta", "Sb", "K", "Na", "K", "Na"], "cell": [[5.601, 0.0, 0.0], [0.0, 5.601, 0.0], [0.0, 0.0, 7.815385]], "positions": [[1.260225, 1.540275, -0.195373], [4.060725, 1.260225, 0.195373], [1.540275, 4.340775, -0.195373], [4.340775, 4.060725, 0.195373], [0.280066, 0.0, 1.953846], [2.520434, 2.8005, 1.953846], [1.260225, 1.540275, 4.103066], [4.060725, 1.260225, 3.712319], [1.540275, 4.340775, 4.103066], [4.340775, 4.060725, 3.712319], [-0.280066, 0.0, 5.861539], [3.080566, 2.8005, 5.861539], [0.0, 0.0, 0.0], [2.8005, 2.8005, 0.0], [0.0, 0.0, 3.907692], [2.8005, 2.8005, 3.907692], [2.8005, 0.0, 1.953846], [0.0, 2.8005, 1.953846], [2.8005, 0.0, 5.861539], [0.0, 2.8005, 5.861539]]}, "structure_after_relaxing_A": {"symbols": ["O", "O", "O", "O", "O", "O", "O", "O", "O", "O", "O", "O", "Ta", "Ta", "Ta", "Sb", "K", "Na", "K", "Na"], "cell": [[5.601, 0.0, 0.0], [0.0, 5.601, 0.0], [-0.00179, -0.000734, 7.911258]], "positions": [[1.389228, 1.409048, 7.910195], [4.215031, 1.414882, 0.006307], [1.384179, 4.185384, 7.904952], [4.209982, 4.191218, 0.001063], [0.003933, -0.004424, 1.978241], [2.793442, 2.803615, 1.979433], [1.386065, 1.415199, 3.95675], [4.214406, 1.416523, 3.948758], [1.384804, 4.183742, 3.962501], [4.213145, 4.185067, 3.954509], [5.595278, 0.00369, 5.933017], [2.805768, 2.796651, 5.931825], [-0.0, -0.0, -0.0], [2.8005, 2.8005, -0.0], [-0.000895, -0.000367, 3.955629], [2.799605, 2.800133, 3.955629], [2.800011, -0.000604, 1.977047], [0.000448, 2.800887, 1.976713], [2.799199, -0.00013, 5.934212], [-0.002238, 2.799379, 5.934545]]}}], "superlattice": {"thicknesses_A": {"K₀.₅Na₀.₅Ta₀.₇₅Sb₀.₂₅O₃": 21.8, "YScO₃": 25.6}, "atoms_held": [1, 3, 6, 8, 11, 14, 17, 20, 23, 26, 29, 31, 34, 36, 39, 42, 45, 48, 51, 53, 56, 59, 63, 66, 70, 73, 76, 79, 82, 85, 89, 92, 95, 98, 102, 105, 108, 111, 115, 118], "structure_before_relaxing_A": {"symbols": ["O", "O", "O", "O", "O", "O", "O", "O", "O", "O", "O", "O", "O", "O", "O", "O", "O", "O", "O", "O", "O", "O", "O", "O", "O", "O", "O", "O", "O", "O", "O", "O", "O", "Ta", "Ta", "Ta", "Ta", "Ta", "Ta", "Ta", "Ta", "Sb", "Sb", "Sb", "K", "K", "K", "Na", "Na", "Na", "K", "K", "Na", "Na", "Na", "O", "O", "O", "O", "O", "O", "O", "O", "O", "O", "O", "O", "O", "O", "O", "O", "O", "O", "O", "O", "O", "O", "O", "O", "O", "O", "O", "O", "O", "O", "O", "O", "O", "O", "O", "O", "O", "O", "O", "Sc", "Sc", "Sc", "Sc", "Sc", "Sc", "Sc", "Sc", "Sc", "Sc", "Sc", "Sc", "Sc", "Y", "Y", "Y", "Y", "Y", "Y", "Y", "Y", "Y", "Y", "Y", "Y", "Y"], "cell": [[5.601, 0.0, 0.0], [0.0, 5.601, 0.0], [-0.004922, -0.002018, 47.333645]], "positions": [[1.386095, 1.407764, 47.332582], [1.389228, 1.409048, 7.910195], [1.387438, 1.408314, 15.821453], [4.213241, 1.414148, 7.917565], [4.211451, 1.413414, 15.828823], [1.381046, 4.1841, 47.327339], [1.384179, 4.185384, 7.904952], [1.382389, 4.18465, 15.81621], [4.208192, 4.190484, 7.912321], [4.206402, 4.18975, 15.823579], [0.003933, 5.596576, 1.978241], [0.002143, 5.595842, 9.889499], [0.000353, 5.595108, 17.800757], [2.793442, 2.803615, 1.979433], [2.791652, 2.802881, 9.890691], [2.789862, 2.802147, 17.801949], [1.386065, 1.415199, 3.95675], [1.384275, 1.414465, 11.868008], [1.382485, 1.413731, 19.779266], [4.214406, 1.416523, 3.948758], [4.212616, 1.415789, 11.860016], [4.210826, 1.415055, 19.771274], [1.384804, 4.183742, 3.962501], [1.383014, 4.183008, 11.873759], [1.381224, 4.182274, 19.785017], [4.213145, 4.185067, 3.954509], [4.211355, 4.184333, 11.865767], [4.209565, 4.183599, 19.777025], [5.595278, 0.00369, 5.933017], [5.593488, 0.002956, 13.844275], [2.805768, 2.796651, 5.931825], [2.803978, 2.795917, 13.843083], [2.802188, 2.795183, 21.754341], [-0.0, 0.0, -0.0], [5.59921, 5.600266, 7.911258], [5.59742, 5.599532, 15.822516], [2.79871, 2.799766, 7.911258], [2.79692, 2.799032, 15.822516], [5.600105, 5.600633, 3.955629], [5.598315, 5.599899, 11.866887], [5.596525, 5.599165, 19.778145], [2.799605, 2.800133, 3.955629], [2.797815, 2.799399, 11.866887], [2.796025, 2.798665, 19.778145], [2.800011, 5.600396, 1.977047], [2.798221, 5.599662, 9.888305], [2.796431, 5.598928, 17.799563], [0.000448, 2.800887, 1.976713], [5.599658, 2.800153, 9.887971], [5.597868, 2.799419, 17.799229], [2.799199, -0.00013, 5.934212], [2.797409, 5.600136, 13.84547], [5.598762, 2.799379, 5.934545], [5.596972, 2.798645, 13.845803], [5.595182, 2.797911, 21.757061], [1.082681, 1.715758, 23.199124], [1.082681, 1.715758, 31.069181], [1.082681, 1.715758, 38.939238], [3.883181, 1.080704, 24.247824], [3.883181, 1.080704, 32.117881], [3.883181, 1.080704, 39.987938], [3.888103, 1.082723, 0.52435], [1.707974, 4.516258, 23.199124], [1.707974, 4.516258, 31.069181], [1.707974, 4.516258, 38.939238], [4.508474, 3.881204, 24.247824], [4.508474, 3.881204, 32.117881], [4.508474, 3.881204, 39.987938], [4.513397, 3.883223, 0.52435], [0.716123, 0.31466, 25.690988], [0.716123, 0.31466, 33.561045], [0.716123, 0.31466, 41.431102], [2.074532, 3.11516, 25.690988], [2.074532, 3.11516, 33.561045], [2.074532, 3.11516, 41.431102], [1.082681, 1.715758, 28.182853], [1.082681, 1.715758, 36.05291], [1.082681, 1.715759, 43.922967], [3.883181, 1.080704, 27.134153], [3.88318, 1.080704, 35.00421], [3.883181, 1.080704, 42.874267], [1.707974, 4.516258, 28.182853], [1.707974, 4.516258, 36.05291], [1.707974, 4.516258, 43.922967], [4.508474, 3.881204, 27.134153], [4.508474, 3.881204, 35.00421], [4.508474, 3.881204, 42.874267], [4.875031, 5.282302, 21.75596], [4.875031, 5.282302, 29.626017], [4.875032, 5.282302, 37.496074], [4.875032, 5.282302, 45.366131], [3.516623, 2.481802, 29.626017], [3.516623, 2.481802, 37.496074], [3.516623, 2.481802, 45.366131], [5.596078, 5.598982, 23.723474], [5.596078, 5.598982, 31.593531], [5.596078, 5.598982, 39.463588], [2.795578, 2.798481, 23.723474], [2.795578, 2.798481, 31.593531], [2.795578, 2.798481, 39.463588], [2.8005, 2.8005, -0.0], [5.596078, 5.598982, 27.658503], [5.596078, 5.598982, 35.52856], [5.596078, 5.598982, 43.398617], [2.795578, 2.798481, 27.658503], [2.795578, 2.798481, 35.52856], [2.795578, 2.798481, 43.398617], [2.879061, 5.287532, 25.690988], [2.879061, 5.287532, 33.561045], [2.879061, 5.287532, 41.431102], [5.512594, 2.487032, 25.690988], [5.512594, 2.487032, 33.561045], [5.512594, 2.487032, 41.431102], [2.712094, 0.309431, 21.75596], [2.712094, 0.309431, 29.626017], [2.712094, 0.309431, 37.496074], [2.712094, 0.309431, 45.366131], [0.078561, 3.109932, 29.626017], [0.078561, 3.109932, 37.496074], [0.078561, 3.109932, 45.366131]]}, "structure_after_relaxing_A": {"symbols": ["O", "O", "O", "O", "O", "O", "O", "O", "O", "O", "O", "O", "O", "O", "O", "O", "O", "O", "O", "O", "O", "O", "O", "O", "O", "O", "O", "O", "O", "O", "O", "O", "O", "Ta", "Ta", "Ta", "Ta", "Ta", "Ta", "Ta", "Ta", "Sb", "Sb", "Sb", "K", "K", "K", "Na", "Na", "Na", "K", "K", "Na", "Na", "Na", "O", "O", "O", "O", "O", "O", "O", "O", "O", "O", "O", "O", "O", "O", "O", "O", "O", "O", "O", "O", "O", "O", "O", "O", "O", "O", "O", "O", "O", "O", "O", "O", "O", "O", "O", "O", "O", "O", "O", "Sc", "Sc", "Sc", "Sc", "Sc", "Sc", "Sc", "Sc", "Sc", "Sc", "Sc", "Sc", "Sc", "Y", "Y", "Y", "Y", "Y", "Y", "Y", "Y", "Y", "Y", "Y", "Y", "Y"], "cell": [[5.601, 0.0, 0.0], [0.0, 5.601, 0.0], [-0.004922, -0.002018, 47.333645]], "positions": [[1.143731, 1.486351, 46.829184], [1.389228, 1.409048, 7.910195], [1.369493, 1.421669, 15.748442], [4.213241, 1.414148, 7.917565], [4.192913, 1.413667, 15.897997], [1.613451, 4.421738, 46.808226], [1.384179, 4.185384, 7.904952], [1.379141, 4.18755, 15.760364], [4.208192, 4.190484, 7.912321], [4.20154, 4.178727, 15.89429], [0.149108, 5.681691, 1.954775], [0.002143, 5.595842, 9.889499], [0.181044, 5.635815, 17.7876], [2.555099, 2.785815, 2.027436], [2.791652, 2.802881, 9.890691], [2.527386, 2.793, 17.82744], [1.346272, 1.42109, 4.08619], [1.384275, 1.414465, 11.868008], [1.38758, 1.444487, 20.080809], [4.190705, 1.402917, 3.910673], [4.212616, 1.415789, 11.860016], [4.130572, 1.235604, 19.559038], [1.35808, 4.199257, 4.049873], [1.383014, 4.183008, 11.873759], [1.690441, 4.398611, 20.116916], [4.212681, 4.180893, 3.884823], [4.211355, 4.184333, 11.865767], [4.479995, 3.973136, 19.405317], [5.539663, -0.005451, 5.943535], [5.593488, 0.002956, 13.844275], [2.860696, 2.809507, 5.933401], [2.803978, 2.795917, 13.843083], [3.331655, 2.637452, 21.639049], [-0.066964, -0.037472, 0.020078], [5.59921, 5.600266, 7.911258], [5.60359, 5.579615, 15.833968], [2.79871, 2.799766, 7.911258], [2.773753, 2.779248, 15.816217], [5.593451, 5.605826, 3.979318], [5.598315, 5.599899, 11.866887], [5.581666, 5.577506, 19.794376], [2.772599, 2.797904, 3.948895], [2.797815, 2.799399, 11.866887], [2.88901, 2.826867, 19.766795], [2.772694, 5.557588, 2.04708], [2.798221, 5.599662, 9.888305], [2.800585, 5.566879, 17.764185], [0.047705, 2.771643, 2.149029], [5.599658, 2.800153, 9.887971], [5.63425, 2.736302, 17.676752], [2.79531, -0.000236, 5.942333], [2.797409, 5.600136, 13.84547], [5.569876, 2.805219, 5.931248], [5.596972, 2.798645, 13.845803], [5.655495, 2.957252, 21.771345], [1.237441, 1.610178, 23.165779], [1.082681, 1.715758, 31.069181], [1.084501, 1.714717, 38.940139], [3.941322, 1.096431, 24.054704], [3.883181, 1.080704, 32.117881], [3.898364, 1.089282, 40.004399], [3.926198, 0.960201, 0.05146], [1.878138, 4.618318, 23.319685], [1.707974, 4.516258, 31.069181], [1.707241, 4.512571, 38.934602], [4.499531, 3.933201, 24.281604], [4.508474, 3.881204, 32.117881], [4.505237, 3.888461, 39.993005], [4.704938, 3.789864, 0.204081], [0.727789, 0.316152, 25.670556], [0.716123, 0.31466, 33.561045], [0.737894, 0.313718, 41.425946], [2.073467, 3.113745, 25.669766], [2.074532, 3.11516, 33.561045], [2.071886, 3.1099, 41.424847], [1.1101, 1.697432, 28.185432], [1.082681, 1.715758, 36.05291], [1.107737, 1.686158, 43.954504], [3.922005, 1.112391, 27.02544], [3.88318, 1.080704, 35.00421], [3.907188, 1.065725, 42.897339], [1.696562, 4.497137, 28.195062], [1.707974, 4.516258, 36.05291], [1.746734, 4.516764, 43.900292], [4.522668, 3.881282, 27.134883], [4.508474, 3.881204, 35.00421], [4.525619, 3.871815, 42.873615], [5.056334, 5.412316, 21.631756], [4.871329, 5.291363, 29.615002], [4.875032, 5.282302, 37.496074], [4.978722, 5.27956, 45.363054], [3.523034, 2.473496, 29.612415], [3.516623, 2.481802, 37.496074], [3.472936, 2.532111, 45.336519], [5.694764, 5.563449, 23.714965], [5.596078, 5.598982, 31.593531], [5.602906, 5.597815, 39.458343], [2.767717, 2.829392, 23.711958], [2.795578, 2.798481, 31.593531], [2.794925, 2.798761, 39.461892], [2.894988, 2.817559, 0.032082], [5.606467, 5.60097, 27.63537], [5.596078, 5.598982, 35.52856], [5.643127, 5.573336, 43.371624], [2.803829, 2.805044, 27.638825], [2.795578, 2.798481, 35.52856], [2.793944, 2.792617, 43.389634], [2.918156, 5.298281, 25.581834], [2.879061, 5.287532, 33.561045], [2.902729, 5.279024, 41.443311], [5.49984, 2.493534, 25.66241], [5.512594, 2.487032, 33.561045], [5.508482, 2.478958, 41.420056], [2.77146, 0.364628, 21.896709], [2.698618, 0.307305, 29.624325], [2.712094, 0.309431, 37.496074], [2.733355, 0.317032, 45.366226], [0.086169, 3.112844, 29.603482], [0.078561, 3.109932, 37.496074], [0.068654, 3.053232, 45.409576]]}}, "run_times": ["r²SCAN relaxation of a strained layer in the DFT code, 4 runs (20 atoms): 48 to 109 s each on 16 vCPUs (AMD EPYC, Intel Xeon).", "r²SCAN bands and permittivity of a strained layer in the DFT code, 2 runs (20 atoms): 82 to 185 s each on 16 vCPUs (Intel Xeon).", "r²SCAN, HSE06, dielectric-dependent hybrid and spin–orbit levels of a strained layer in the DFT code, 2 runs (20 atoms): 91 to 200 s each on 16 vCPUs (AMD EPYC, Intel Xeon).", "r²SCAN relaxation of the superlattice (120 atoms): 256 s on 16 vCPUs (AMD EPYC)."]}